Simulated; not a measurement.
{"formula": "SrS3", "space_group": "Aea2", "property": "point defect", "of": {"defect": "Br on S's site", "site": ["S", "8b", 0.1394, 0.1673, 0.6405]}, "method": {"name": "HSE06 supercell at one k-point, with the atoms held where r²SCAN+rVV10 left them after a search in PBEsol, and corrected for its size", "program": "VASP 6.6.1, with our DFT code for the band gap and the permittivities, and pydefect 0.10.1 for the correction", "known_error": "Twenty donors' levels were 0.13 eV from measured ones on average, but the eight deeper than 0.1 eV were 0.3 off and the worst 1.2; it binds localised holes less deeply than our study in r²SCAN, by up to 2 eV in the widest gaps."}, "notes": ["Only the nearest neighbours are listed, so longer bonds may be left out.", "The remaining notes are on the crystal's structure and ground state.", "A real form can lie above another if it is made at high pressure or temperature. DFT can also misrank two forms, as r²SCAN puts rutile above anatase, and hcp Co above bcc.", "The gap in r²SCAN+rVV10 is typically 20 to 30% too narrow, by our tests."], "caution": "Some of these results are doubtful; see the notes after them.", "values": {"host_band_gap_eV": 2.02, "stable_charges": [0, -1], "further_charges_may_be_stable": true, "transition_levels": [{"charges": "0/-1", "above_valence_band_eV": null, "below_conduction_band_eV": null}]}, "structure": {"cell": {"a": 6.825, "b": 8.121, "c": 7.088}, "sites": [["Sr", "4a", 0, 0, 0], ["S", "4a", 0, 0, 0.4635], ["S", "8b", 0.1394, 0.1673, 0.6405]], "relaxed_in": "r²SCAN+rVV10", "starting_structure": "a calculated one from the Materials Project"}, "ground_state": {"method": "r²SCAN+rVV10", "program": "our DFT code", "energy_above_hull_meV_per_atom": 22, "magnetic_order": "none"}, "notes_on_the_results": {"notes": ["Charges from +1 to −1 were calculated, in a supercell of 48 atoms whose images lie 10.6 Å apart. There, at one mean-value k-point, away from Γ, VASP relaxed ten defect structures with PBEsol, and then, with r²SCAN+rVV10, the best at each charge that the defect held. A relaxation stops, often at its first step in the second functional, once it is predicted to gain under 4 meV more in the first or 8 meV in the second, and that gain is counted. One that runs out of steps may have up to 50 meV left. The size correction (after Kumagai and Oba) uses a static permittivity of 8.0 to 15.8 by axis. Of two sites it is on the one that is lowest at a charge of +1, by 1.12 eV in PBEsol. Its other charges were started only there, and on another site its levels may differ.", "VASP then ran HSE06 on two of the defect's structures and on the perfect cell, with the atoms held. Those are the states that were stable in r²SCAN or might become so, and the hybrid hasn't tested any other charge. The valence-band top is the perfect cell's highest level, moved by r²SCAN's step from its k-point to the true top, and the gap of 2.0 eV is HSE06's by our DFT code.", "As the Fermi level rises through the gap, the defect's charge goes from 0 to −1. (0/−1) isn't settled: at a charge of 0, the study in r²SCAN, with self-interaction taken out, traps its hole, and the hybrid binds it less than that study does, and by under 0.6 eV if at all, on a structure from that study. It isn't known whether the defect can turn positive.", "Counting from the valence-band top, the study from r²SCAN+rVV10's energies, in the same gap, has (0/−1) at 0.32 eV. That study's energy at a charge of 0 isn't plain r²SCAN's, whose self-interaction tends to spread a carrier. The trapped hole's energy is taken from its orbital, as calculated in the same structure without that carrier.", "At a charge of −1, it has 4 Sr at 3.02 to 3.23 Å and 5 S at 3.28 to 3.50 Å, where S had 2 S at 2.08 to 3.67 Å and 3 Sr at 2.98 to 3.04 Å, and lies 0.9 Å off the site.", "With self-interaction taken out, the study in r²SCAN traps a hole 0.32 eV from the valence-band top, at a charge of 0. Methods can differ by half an eV or more on such a carrier, even on one structure.", "These further numbers aren't settled. A state at a charge of 0 isn't counted, since a carrier is bound less than in r²SCAN with its self-interaction taken out. If it is counted, then by HSE06's own states, at 0 and −1, (0/−1) lies 0.12 eV above the valence-band top.", "No starting structure put a second hole into the first one's distortion, so a state with two may lie lower than any here, which would deepen its level or add one.", "The remaining notes are on the crystal's structure and ground state.", "Another structure of this formula, one built by analogy with a form of BaS₃, in space group P-42_1m, lies 10 meV per atom below the crystal."]}, "run_times": {"this_property": ["Our DFT code, r²SCAN single point, 2 runs (8 atoms): 5 s (60 k-points) and 8 s (192 k-points) on 4 vCPUs.", "Our DFT code, r²SCAN single point with band energies (8 atoms, 60 k-points, bands at 79 k-points): 7 s on 16 vCPUs (Intel Xeon).", "Our DFT code, r²SCAN single point with band energies (8 atoms, 60 k-points, bands at 15 k-points): 7 s on 4 vCPUs (AMD EPYC 9R45).", "Our DFT code, HSE06 single point with band energies (8 atoms, 108 k-points, bands at 2 k-points): 58 s on 16 vCPUs (AMD EPYC).", "Our DFT code, r²SCAN single point with band energies (8 atoms, 108 k-points, bands at 4 k-points): 9 s on 4 vCPUs (AMD EPYC).", "Our DFT code, r²SCAN DFPT Γ-point phonons, permittivity and Born charges with their ground state (8 atoms, 128 k-points, further k-points of its own for the field's response): 31 s on 16 vCPUs (AMD EPYC).", "Our DFT code, r²SCAN DFPT Γ-point phonons with their ground state (8 atoms, 500 k-points): 40 s on 16 vCPUs (AMD EPYC).", "pydefect, finite-size charge corrections, 17 runs: 2 to 4 s each on 4 vCPUs, summing to 41 s.", "Its runs, timed or not, include those on the perfect crystal, and the semilocal search for the defect's structures."]}}